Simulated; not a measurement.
{"formula": "LaZrO2N", "space_group": "Pnma", "property": "lattice thermal conductivity", "of": {"temperature_K": 600}, "method": {"name": "the phonons' Boltzmann equation with three-phonon, four-phonon and isotope scattering, and wave-like tunnelling between branches, on forces from r²SCAN", "program": "The DFT code, phono3py 4.13 and FourPhonon 1.3, with our own scripts for the force constants", "known_error": "In our test of r²SCAN near 300 K on 7 crystals with such strongly damped phonons, it was typically a factor of 1.4 from the measured value, and mostly too low."}, "notes": ["The crystal is taken as perfectly ordered, and any mixing of its elements on one kind of site, as in a solid solution, would usually lower the conductivity, and greatly if their masses differ widely.", "The conductivity is a mean over directions, for the perfect lattice as it is at 0 K, whether or not that survives to this temperature.", "The force constants were fitted to the forces in 70 randomly displaced supercells, with Born charges found by perturbation theory with r²SCAN.", "The strongest bonds set the cubic forces' share, which says little of a loosely held atom.", "The carriers' medians are weighted by the heat that each mode carries, and that of the free path needn't be the product of the other two. These medians follow whichever modes still carry the heat, so more scattering can raise them.", "Branches are counted from the lowest at each wavevector.", "The phonons' mesh has 315 wavevectors, and a listed mode's share of the heat is that of all its equivalent wavevectors together. The modes nearest Γ also stand for the longer waves that the mesh misses, so their shares, and those of the lowest frequencies, depend on the mesh. The four-phonon rates are sampled at random, so the lifetime and share of a mode that is scattered mostly that way can be far off.", "Tunnelling between branches is in the conductivity, and is left out of the shares of the heat and of the medians.", "Wavevectors q are in the reciprocal axes of the conventional cell.", "The remaining notes are on the crystal's structure and ground state.", "The gap in r²SCAN is typically 20 to 30% too narrow, by our tests."], "caution": "Some of these results are doubtful; see the notes after them.", "structure": {"cell": {"a": 5.777, "b": 8.49, "c": 5.742}, "sites": [["La", "4c", 0.0314, 0.25, 0.4888], ["Zr", "4a", 0, 0, 0], ["O", "8d", 0.1828, 0.5325, 0.3174], ["N", "4c", 0.4743, 0.25, 0.4267]], "relaxed_in": "r²SCAN", "starting_structure": "a calculated one from the Materials Project"}, "values": {"conductivity_W_per_m_K": 2.1, "conductivity_by_axis_W_per_m_K": {"a": 1.9, "b": 2.5, "c": 2.1}, "isotopically_pure_conductivity_W_per_m_K": 2.1, "conductivity_in_100_nm_grains_W_per_m_K": 1.9, "conductivity_by_axis_within_one_100_nm_grain_W_per_m_K": {"a": 1.7, "b": 2.2, "c": 1.8}, "frequency_below_which_heat_is_carried_in_100_nm_grains_cm-1": {"50%": 77, "90%": 377}, "percent_of_heat_by_the_lowest_three_branches_in_100_nm_grains": 47, "lattice_thermal_diffusivity_mm2_per_s": 0.77, "isochoric_heat_capacity_MJ_per_m3_K": 2.78, "heat_carriers": {"median_free_path_nm": 7.7, "median_speed_km_per_s": 3.0, "median_lifetime_ps": 2.9, "percent_of_heat_capacity_that_carries_half_the_heat": 0.55}, "frequency_below_which_heat_is_carried_cm-1": {"50%": 64, "90%": 350}, "percent_of_heat_by_frequency_cm-1": {"0 to 50": 38, "50 to 100": 27, "100 to 150": 8, "150 to 200": 8, "200 to 250": 4, "250 to 300": 3, "300 to 350": 3, "350 to 400": 3, "400 to 450": 0, "450 to 500": 2, "over 500": 4}, "percent_of_heat_by_branch": {"1": 16, "2": 23, "3": 16, "4": 5, "5": 1, "6": 1, "7 to 60": 37}, "modes_that_carry_the_most_heat": [{"branch": 3, "at": "q = (0, 0, 1/9)", "equivalent_wavevectors": 2, "frequency_cm-1": 41, "speed_km_per_s": 6.0, "lifetime_ps": 17, "percent_of_heat": 5.9}, {"branch": 2, "at": "q = (0, 0, 1/9)", "equivalent_wavevectors": 2, "frequency_cm-1": 26, "speed_km_per_s": 4.0, "lifetime_ps": 29, "percent_of_heat": 4.6}, {"branch": 1, "at": "q = (0, 1/5, 0)", "equivalent_wavevectors": 2, "frequency_cm-1": 32, "speed_km_per_s": 3.9, "lifetime_ps": 21, "percent_of_heat": 4.2}, {"branch": 3, "at": "q = (0, 1/5, 0)", "equivalent_wavevectors": 2, "frequency_cm-1": 54, "speed_km_per_s": 6.4, "lifetime_ps": 6.1, "percent_of_heat": 3.4}, {"branch": 2, "at": "q = (1/7, 0, 0)", "equivalent_wavevectors": 2, "frequency_cm-1": 34, "speed_km_per_s": 4.0, "lifetime_ps": 14, "percent_of_heat": 3.1}, {"branch": 4, "at": "q = (1/7, 1/5, 0)", "equivalent_wavevectors": 4, "frequency_cm-1": 77, "speed_km_per_s": 5.9, "lifetime_ps": 3.7, "percent_of_heat": 2.9}, {"branch": 2, "at": "q = (1/7, 0, 1/9)", "equivalent_wavevectors": 4, "frequency_cm-1": 42, "speed_km_per_s": 3.7, "lifetime_ps": 8.1, "percent_of_heat": 2.5}, {"branch": 3, "at": "q = (0, 1/5, 1/9)", "equivalent_wavevectors": 4, "frequency_cm-1": 69, "speed_km_per_s": 5.4, "lifetime_ps": 3.3, "percent_of_heat": 2.0}], "heat_capacity_weighted_anharmonic_linewidth_percent_of_frequency": 7.9, "cubic_forces_at_classical_thermal_displacements_percent_of_harmonic": 19, "four_phonon_percent_of_heat_carrying_phonons_scattering": 18, "tunnelling_percent_of_conductivity": 36}, "ground_state": {"method": "r²SCAN", "program": "dft", "energy_above_hull_meV_per_atom": 19, "magnetic_order": "none"}, "notes_on_the_results": {"notes": ["The conductivity would be 15% higher without four-phonon scattering, and unchanged in the relaxation-time approximation.", "Our own correction for the longest sound waves, which phono3py's mesh samples poorly, gives 11% of the conductivity.", "The grains' walls are taken to scatter every phonon. The conductivity in grains includes 0.78 W/(m K) of tunnelling, which was calculated again with the walls' scattering added to the modes' widths. The values by axis within one grain include tunnelling.", "Tunnelling isn't calculated again for the mean values without four-phonon scattering and with one isotope of each element, but is held at 0.77 W/(m K).", "By the fitted force constants, the lowest optical mode at Γ is 70 cm⁻¹, moving the atoms mostly along a, with 77% of its kinetic energy on La, 12% on O and 11% on Zr; and the lowest mode of the waves that double the cell, at q = (1/2, 0, 1/2), is 52 cm⁻¹, with 76% of its kinetic energy on La and 13% on Zr. A mode can be low because its atoms are heavy, so these shares needn't show which atom is held most loosely.", "At 600 K its phonons are strongly damped. Heat then also shifts their frequencies, which is left out, and can change the value by a third or more.", "A separate calculation of its harmonic spectrum, by frozen waves, found no imaginary mode at its own wavevectors."]}, "run_times": {"this_property": ["Drawing of randomly displaced supercells: 2 s on 4 vCPUs (Intel Xeon).", "r²SCAN single point, 8 runs (60 atoms, 4 k-points): 25 to 30 s each on 4 vCPUs (AMD EPYC), summing to 3.8 min.", "r²SCAN single point, 66 runs: from 10 s (100 atoms, 2 k-points) to 30 s (100 atoms, 6 k-points) on 16 vCPUs (AMD EPYC), summing to 18 min.", "r²SCAN DFPT permittivity and Born charges with their ground state (20 atoms, 72 k-points, further k-points of its own for the field's response): 42 s on 16 vCPUs (AMD EPYC).", "phono3py and FourPhonon, phonon Boltzmann transport with three-phonon scattering and randomly sampled four-phonon processes, after a fit of force constants to given forces (20 atoms, 315 three-phonon q-points): 4.2 min on 16 vCPUs (Intel Xeon).", "Together these used 6.4 vCPU-hours."]}}